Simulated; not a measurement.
{"step": "RuH2(PF3)2* → RuH2(PF3)* + PF3*", "face": "RuAl(110)", "about": "Part of a network of reactions for the thermal atomic layer deposition of RuAl on itself. The slab was cut from the crystal at rev-vdW-DF2's lattice (a = 2.993 Å), and is 6.3 Å thick, with its lowest 50% of atoms held and Al and Ru outermost. In rev-vdW-DF2 its surface energy is 42% above that of the lowest face that was tried, (100), at chemical potentials midway between those of the film's equilibria with its two neighbouring solids. In rev-vdW-DF2's tests of this slab with Cl, CO and an adatom, a finer k-mesh than the energies' moved an energy of adsorption by up to 0.007 eV (0.4%), a wider cell (where the site was the same) by 0.01 eV (0.6%), and more held layers by 0.05 eV (2.7%), where the percentages are of those energies' mean size. The clean slab has no moment in rev-vdW-DF2, but r²SCAN+rVV10 has a magnetic state that is 1 meV an atom lower, which isn't used.", "method": "Plane-wave PAW DFT in our DFT code. rev-vdW-DF2 made the structures and vibrations, from starts that learned potentials proposed, and r²SCAN+rVV10, optB88-vdW and RPBE are single points on those structures. optB88-vdW is close kin to rev-vdW-DF2, so their agreement shows little, and RPBE has no dispersion, so it binds large fragments too weakly. A star marks what is adsorbed. Each fragment is alone in its cell on a clean face, where a film that grows is crowded and rough. Energies are electronic, with no zero-point energy unless they say so. The slab is Al32Ru32, with its lowest 32 atoms held, in a cell of 1.01 nm² by 25 Å, with a dipole correction. Its k-mesh is 2×2 shifted for structures and 3×3 for energies, which are extrapolated from a Gaussian smearing of 0.2 eV. Each energy had a search for lower electronic states. rev-vdW-DF2's also tested for a magnet, and the other methods have spin only where it found one. Wavenumbers are with the slab held still, so by the reduced mass the stretch of a bond to one of its atoms is too low, by up to about half where that atom is much the lighter. Reactants and products are each at their lowest found, and apart, from runs that aren't among those timed here. Atoms count as bonded within 1.22 times the sum of their covalent radii plus 0.1 Å, and hollows of different stacking aren't told apart.", "search": "The learned potential PET-MAD began 18 scans and 40 guesses with the bonds half made, and refined the lowest, which it also tried at 24 other places. Another learned potential climbed from 32 copies of the lowest tops. DFT tried 2 of the lowest paths, and a lower one may exist. Moves between sites and conformers are taken to be faster than the step. One calculator jumped between all these structures, which is the likely cause of any warning on its trajectory's energy.", "known_errors": ["Against 15 barriers of small molecules on Ru, Rh, Ir and NiAl, derived from measurements (three are those of functionals that match molecular beams, one of them RPBE), the mean absolute error was 0.41 eV (46% of the mean size) in rev-vdW-DF2, 0.50 (55%) in r²SCAN+rVV10, 0.35 (39%) in optB88-vdW and 0.16 (18%) in RPBE. On average rev-vdW-DF2 put the 7 from the gas 0.56 eV (77%) too low, the 5 splittings on the surface 0.29 eV (31%) too low and the 3 recombinations 0.28 eV (22%) too high. In rev-vdW-DF2, 29 differences between them of over 0.2 eV (0.87 on average) were 58% off, and 86% had the right sign. So rev-vdW-DF2 missed our pass mark (0.2 eV and 25%, with differences under 50% off and 85% right in sign). RPBE met it. Trends between faces are barely tested. No measured case had a halogen, a precursor or a large ligand, or was on Mo or a silicide.", "In all 26 whole reactions that were checked against tabulated enthalpies (of metal halides, carbonyls and RuO₄), all four methods put the way from the gaseous precursor to the film too far uphill, by a mean 1.6 to 1.9 eV a molecule (47% to 57% of the mean size). Their spread doesn't show this error, and how it's shared among the steps is unknown.", "A random 162 steps were searched again on PET-MAD alone, about three times as hard and from another seed. In rev-vdW-DF2 its top was over 0.1 eV lower (about 14% of a typical barrier) in 24, and that much higher in 11. Only 10 of the lower ones were converged saddles that lead to the products, and those were at most 0.5 eV lower.", "As a test of the program alone, VASP made r²SCAN+rVV10 single points on the same structures for 1099 steps of smaller fragments without spin. Its barriers differed from our DFT code's by a mean 0.004 eV (0.6% of their mean size), and by at most 0.03."], "outcome": "The top is a saddle that was converged on DFT's forces, with a negative curvature along its mode. DFT relaxations from its two sides gave the structures before and after it. Those could stop at 0.05 eV/Å, so either may be a shelf and no true minimum. The Ru–F distance is already 2.45 Å in the minimum before this saddle, as such a bond is stretched in the reactant too.", "top_above_the_reactants_eV": {"rev-vdW-DF2": 0.03, "r²SCAN+rVV10": 0.05, "optB88-vdW": 0.04, "RPBE": -0.02, "range": "0.07 eV, of values near zero (0.02 eV without RPBE)"}, "reaction_energy_eV": {"rev-vdW-DF2": -0.47, "r²SCAN+rVV10": -0.54, "optB88-vdW": -0.41, "RPBE": -0.44, "range": "0.13 eV, 28% of their mean size (0.13 eV without RPBE)", "signs": "agree"}, "rates": {"about": "By transition-state theory, at kT/h over the highest in free energy of the top and the two sides, with no tunnelling, diffusion or count of equivalent paths. Where two fragments meet, a constant is per site, and is to be multiplied by both coverages. The adsorbate's atoms vibrate harmonically on a rigid slab, with imaginary modes and those under 50 cm⁻¹ raised to that, which understates the entropy of what is loosely bound.", "°C": [200, 300, 400], "forward": {"rev-vdW-DF2_zero_point_change_to_the_top_eV": -0.02, "rev-vdW-DF2_prefactor_over_the_top_at_300_°C_per_s": "3.7e+12", "log10_rate_constant_per_s": {"rev-vdW-DF2": [12.4, 12.5, 12.5], "r²SCAN+rVV10": [12.2, 12.3, 12.3], "optB88-vdW": [12.3, 12.4, 12.4], "RPBE": [12.9, 12.9, 12.9], "range": [0.7, 0.6, 0.6], "range_without_RPBE": [0.2, 0.2, 0.2]}}, "backward": {"rev-vdW-DF2_zero_point_change_to_the_top_eV": 0.01, "rev-vdW-DF2_prefactor_over_the_top_at_300_°C_per_s": "4.6e+12", "log10_rate_constant_per_s": {"rev-vdW-DF2": [7.3, 8.2, 8.9], "r²SCAN+rVV10": [6.3, 7.4, 8.2], "optB88-vdW": [7.8, 8.7, 9.3], "RPBE": [8.1, 8.9, 9.4], "range": [1.8, 1.5, 1.2], "range_without_RPBE": [1.5, 1.3, 1.1]}}}, "in_rev-vdW-DF2": {"apart": {"RuH2(PF3)2*": "Ru to 1 Al and 2 Ru; P to 1 Ru; H to 1 Ru (×2)", "RuH2(PF3)*": "Ru to 1 Al and 2 Ru; P to 1 Ru; H to 1 Ru (×2)", "PF3*": "P to 1 Ru"}, "along_the_path": {"before": {"eV_against_the_top_on_the_structures_mesh": -0.03, "parting_Ru1–F5_Å": 2.45, "bonded": "Ru to 1 Al and 2 Ru; P to 1 Ru; H to 1 Ru (×2)"}, "top": {"eV_against_the_top_on_the_structures_mesh": 0.0, "parting_Ru1–F5_Å": 2.99, "bonded": "Ru to 1 Al and 2 Ru; P to 1 Ru; H to 1 Ru (×2)"}, "after": {"eV_against_the_top_on_the_structures_mesh": -0.28, "parting_Ru1–F5_Å": 4.0, "bonded": "Ru to 2 Al and 2 Ru; P to 1 Ru; H to 1 Ru (×2)"}}, "at_the_top": {"bonds_to_the_slab_Å": {"Ru1–Al(s)": [2.52], "Ru1–Ru(s)": [2.52, 2.7], "P3–Ru(s)": [2.18], "H10–Ru(s)": [1.71], "H11–Ru(s)": [1.88]}, "own_bonds_Å": {"F2–P3": 1.59, "P3–F4": 1.59, "P3–F5": 1.61, "Ru1–P7": 2.19, "F6–P7": 1.58, "P7–F8": 1.58, "P7–F9": 1.59, "Ru1–H10": 1.88, "Ru1–H11": 1.68}, "bader_charge_e": -0.82, "bader_charges_e": {"Ru1": -0.17, "F2": -0.81, "P3": 2.25, "F4": -0.8, "F5": -0.81, "F6": -0.79, "P7": 2.32, "F8": -0.8, "F9": -0.81}, "work_function_eV": {"clean": 4.91, "with_it": 5.37}, "d_band_centre_of_the_bonded_atoms_when_clean_eV": -0.83, "largest_move_of_a_slab_atom_Å": 0.15, "wavenumbers_cm-1": "13i 20 28 38 46 54 65 87 134 178 194 199 204 209 259 336 342 348 350 357 467 481 494 717 762 784 793 812 824 867 972 1543 1550", "structure_Å": "Ru1 0.00 0.00 2.03; F2 1.71 -4.85 3.07; P3 1.87 -3.47 2.29; F4 3.04 -2.89 3.20; F5 0.68 -2.72 3.07; F6 1.64 0.04 4.82; P7 1.65 0.60 3.34; F8 1.92 2.12 3.68; F9 3.16 0.22 3.01; H10 -1.55 -1.00 1.66; H11 -0.24 1.65 1.86; Al(s) 1.24 -1.00 0.08; Ru(s) 0.32 1.55 0.07; Ru(s) -1.46 -0.95 -0.04; Ru(s) 2.02 -3.44 0.11"}}, "doubts": ["Some of these results are doubtful; see the notes after them."], "notes_on_the_results": {"doubts": ["RuH2(PF3)2* has a ligand that touches its Ru only by another atom than the usual P, which is 3.58 Å away.", "RuH2(PF3)2* is 0.13 eV higher in rev-vdW-DF2 in the lowest pose found with no bond past the usual limit.", "RuH2(PF3)* has a ligand that touches its Ru only by another atom than the usual P, which is 3.53 Å away."]}, "run_times": ["a search for a fragment's poses with the learned potential PET-MAD (75 atoms): 803 s on 16 vCPUs (AMD EPYC).", "a search for a step's saddles with the learned potential PET-MAD (75 atoms): 1,146 s on 16 vCPUs (AMD EPYC).", "rev-vdW-DF2 search for a saddle and its ends in our DFT code, with the learned potential PET-MAD choosing the steps, 4 runs (75 atoms): 191 to 2,720 s each on 16 vCPUs (Intel Xeon).", "rev-vdW-DF2 relaxation of a slab in our DFT code (64 atoms): 22 s on 16 vCPUs (AMD EPYC).", "rev-vdW-DF2 single point on a slab in our DFT code, with a search for lower electronic states, 3 runs (64 to 75 atoms): 15 to 615 s each on 16 vCPUs (AMD EPYC, Intel Xeon).", "r²SCAN+rVV10 single point on a slab in our DFT code, with a search for lower electronic states, 2 runs (64 to 75 atoms): 202 to 250 s each on 16 vCPUs (Intel Xeon).", "optB88-vdW single point on a slab in our DFT code, with a search for lower electronic states, 2 runs (64 to 75 atoms): 29 to 42 s each on 16 vCPUs (AMD EPYC).", "RPBE single point on a slab in our DFT code, with a search for lower electronic states, 2 runs (64 to 75 atoms): 24 to 35 s each on 16 vCPUs (AMD EPYC, Intel Xeon).", "searches for saddles and their ends with a learned potential, and not DFT (75 atoms): 13 s on one shared H100.", "rev-vdW-DF2 force constants of an adsorbate by finite differences in our DFT code, 2 runs (75 atoms): 275 to 1,253 s each on 16 vCPUs (AMD EPYC, Intel Xeon)."]}